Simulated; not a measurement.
{"formula": "TiCrIr2B2", "space_group": "P-62m", "property": "magnetic moments under pressure", "method": {"name": "r²SCAN, from cells of slightly less and more volume with the shape and atoms relaxed, at 0 K", "program": "dft", "known_error": "In our tests of r²SCAN on three strongly magnetic metals, the net moment's fall with pressure was within 12% of the measured one in two of them, but three times too small in YFe₂, and in 29 crystals whose d ln m/d ln V was 1 or more, another meta-GGA found no magnetic order in half, and typically differed by a factor of two in the rest."}, "notes": ["The values leave out spin–orbit coupling.", "The remaining notes are on the crystal's structure and ground state.", "r²SCAN puts the magnetic metals Cr, Fe and Co too low in energy beside many of their compounds, so one that has been made can seem unstable, most of all where that element is among its competing phases.", "r²SCAN can give a metal moments that are too large, or that the real one lacks, and can choose the wrong order."], "caution": "The crystal's structure or ground state is in some doubt; see the notes after the results.", "structure": {"cell": {"a": 8.5, "c": 3.246}, "sites": [["Ti", "3f", 0.415, 0, 0], ["Cr", "3f", 0.8244, 0, 0], ["Ir", "6k", 0.1873, 0.7259, 0.5], ["B", "1b", 0, 0, 0.5], ["B", "2c", "1/3", "2/3", 0], ["B", "3g", 0.2035, 0, 0.5]], "relaxed_in": "r²SCAN", "starting_structure": "a calculated one from the Materials Project"}, "values": {"log_moment_slope_with_log_volume": 2.36, "hydrostatic_bulk_modulus_GPa": 266}, "ground_state": {"method": "r²SCAN", "program": "dft", "energy_above_hull_meV_per_atom": 46, "magnetic_order": "ferrimagnetic", "kind_of_order_is_decided_in_this_method": false}, "notes_on_the_results": {"notes": ["With 2% less and more volume (steps of 0.02 in ln V), and the shape and atoms relaxed, in the same magnetic order, the pressure changes by +5.56 and −5.08 GPa, which is a bulk modulus of 266 GPa. Each 1% of volume changes a by 0.29% and c by 0.43%.", "The integral of the spin density's size, which is 0.43 μB per atom, changes by −4.74% when squeezed and by +4.71% when stretched, so d ln m/d ln V is 2.36. The net moment changes by −0.015 and +0.013 μB per formula unit.", "The remaining notes are on the crystal's structure and ground state.", "The magnetic order is undecided, since most of the net moment is that of Cr spins, alone or in chains or layers, on which the other spins' couplings largely cancel, and no order was obtained that differs only in that these alternate.", "A non-collinear magnetic order, of which none was calculated, is likely to be lower.", "In its magnetic order, a distortion strains the crystal by up to 0.2% and shifts atoms by up to 0.03 Å, which is averaged out in the structure that is given."]}, "run_times": {"this_property": ["r²SCAN relaxation in a fixed cell, 8 runs (18 atoms, 432 k-points, spin-polarised): from 87 s (4 steps) to 2.9 min (5 steps) on 16 vCPUs (AMD EPYC), summing to 18 min."]}}